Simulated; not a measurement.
{"formula": "CaCu2In", "space_group": "Pmma", "property": "relaxed structure and formation energy", "method": {"name": "r²SCAN", "program": "dft", "known_error": "On alloys and other crystals with few anions or none in our tests, it missed measured formation enthalpies by 0.05 eV per atom and volumes by 1.5% on average. Its competing phases and elements may have used any of our builds. Put on one zero, their energies agreed within 0.13 meV per atom in nine of ten, but about one magnetic run in fifty ended in another state."}, "notes": ["A learned potential took the relaxation's first steps, and DFT finished it. No distortion of lower symmetry was looked for, except any that an order of spins or orbitals brings, so the crystal may be unstable against one.", "The hull is built from a list of measured and predicted phases of these elements, in the same method. Most of those were relaxed by a learned potential and then loosely by DFT, which in a few left the potential's cell as it was.", "In our tests the cohesive energies of 22 transition metals missed by 0.4 eV per atom on average, and a compound carries its elements' errors in proportion.", "The states at the Fermi level are averaged over about 0.1 eV.", "A label such as Cu1 counts that element's sites, in the structure's order.", "The formation energy is relative to fcc Ca, fcc Cu and tetragonal In."], "values": {"formation_energy_eV_per_atom": -0.277, "energy_above_hull_meV_per_atom": 28, "cohesive_energy_eV_per_atom": 3.35, "band_gap_eV": 0.0, "states_at_fermi_level_per_eV_per_atom": 0.39, "unenhanced_sommerfeld_coefficient_mJ_per_K2_per_mol_of_atoms": 0.92, "density_g_per_cm3": 6.12, "volume_Å3_per_atom": 19.11, "magnetic_order": "none", "dimensions_of_bonding": 3, "is_polar": false, "nearest_neighbours_Å": {"Cu–Cu": 2.51, "Cu–In": 2.72, "Ca–Cu": 2.87}, "neighbours": {"Ca": "7 Cu (1 at 2.87, 2 at 2.97 and 4 at 3.24 Å) and 6 In (2 at 3.29 and 4 at 3.31 Å)", "Cu1": "6 Cu (4 at 2.51 and 2 at 2.59 Å), 2 In at 2.83 Å and 4 Ca at 3.24 Å [icosahedron]", "Cu2": "6 Cu (4 at 2.51 and 2 at 2.95 Å), 2 In at 2.72 Å and 3 Ca (1 at 2.87 and 2 at 2.97 Å)", "In": "4 Cu (2 at 2.72 and 2 at 2.83 Å), 6 Ca (2 at 3.29 and 4 at 3.31 Å) and 2 In at 3.43 Å"}, "shortest_distances_of_other_pairs_Å": {"Ca–Ca": 3.92}, "lowest_mixture_of_other_formulas": [{"formula": "CaCu5", "space_group": "P6/mmm", "share_of_atoms": 0.6, "formation_energy_eV_per_atom": -0.115, "structure_is_from": "the Materials Project"}, {"formula": "CaIn2", "space_group": "P6_3/mmc", "share_of_atoms": 0.3, "formation_energy_eV_per_atom": -0.594, "structure_is_from": "the Materials Project"}, {"formula": "CaIn", "space_group": "I4/mmm", "share_of_atoms": 0.1, "formation_energy_eV_per_atom": -0.586, "structure_is_from": "the Materials Project"}], "energy_above_that_mixture_meV_per_atom": 28}, "structure": {"cell": {"a": 5.183, "b": 4.058, "c": 7.27}, "sites": [["Ca", "2e", 0.25, 0, 0.2975], ["Cu", "2b", 0, 0.5, 0], ["Cu", "2e", 0.25, 0, 0.903], ["In", "2f", 0.25, 0.5, 0.6543]], "relaxed_in": "r²SCAN", "before_relaxation": {"source": "a calculated one from the Alexandria database", "space_group": "Pmma", "cell": {"a": 5.251, "b": 4.085, "c": 7.363}, "sites": [["Ca", "2e", 0.25, 0, 0.2953], ["Cu", "2b", 0, 0.5, 0], ["Cu", "2e", 0.25, 0, 0.9006], ["In", "2f", 0.25, 0.5, 0.6513]]}}, "notes_on_the_results": {"notes": ["Learned potentials relaxed some other structures of this formula and put them higher, and DFT didn't calculate them. The nearest is in space group Fm-3m, and is estimated to lie about 135 meV per atom higher.", "The relaxed crystal is itself among the listed phases, one from Alexandria.", "No lower state came from starting with parallel spins."]}, "run_times": {"relaxation_and_ground_state": ["The learned potential PET-MAD, first guess at the structure, which DFT may not use (8 atoms): 15 s on 4 vCPUs (AMD EPYC).", "r²SCAN single point, 5 runs (8 atoms): from 10 s (224 k-points, light settings) to 20 s (560 k-points) on 4 vCPUs (AMD EPYC), summing to 76 s.", "r²SCAN relaxation, 2 runs (8 atoms, 5 steps): 9 s (315 k-points) and 17 s (560 k-points) on 16 vCPUs (AMD EPYC).", "r²SCAN single point with band energies (8 atoms, 280 k-points, bands at 270 k-points): 12 s on 16 vCPUs (AMD EPYC).", "Together these used 16 vCPU-minutes."]}}